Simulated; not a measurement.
{"material": "Pt(001) on Ta₂C(0001) (anti-CdI₂ structure)", "family": "metal films on ceramics with which they would react", "design": {"metal": "Pt(001)", "substrate": "Ta2C(0001)"}, "interface": "Pt(001) on Ta₂C(0001) (anti-CdI₂ structure)", "metal_structure": "fcc", "model": "A clean film on a clean face, at 0 K. It is strained to a common cell with at least six of its atoms to a layer, and never to a smaller one or a multiple of that, even where the two lattices match, so it usually meets the face at many different sites. The work of adhesion is the work to part them, or twice the metal's surface energy if that is less. The contact angle follows from it by the Young–Dupré equation.", "method": "r²SCAN+rVV10 with PAW at 450 eV, in the DFT code. The learned potential PET-MAD searched for the face's reconstruction and the film's placing, and DFT relaxed the lowest that it found, with the ceramic's lower half held and the film's outer layers rigid. There is no dipole correction. Each material's crystal and surface energy, and an insulator's band edges, were calculated once beforehand, and aren't among this design's timed runs.", "check_against_measurements": {"summary": "This method failed its check. On 45 pairs that would react, changes in the work of adhesion were 1.3 J/m² from those of liquid drops, mostly read at second hand, where 0.45 was allowed and predicting none gives 0.94. Under half of the large changes had the right sign. The drops' works were divided by 0.78, for temperature. A real drop lies on the products of its reaction, while this film lies on the unreacted crystal. The angle was not scored, and the height and any barrier are unchecked.", "properties": {}}, "work_of_adhesion_J_per_m2": 5.0, "work_to_part_J_per_m2": 6.77, "work_to_part_before_sides_relax_J_per_m2": 6.98, "work_to_part_by_PET_MAD_J_per_m2": 6.02, "given_back_as_sides_relax_J_per_m2": {"film": 0.13, "ceramic": 0.07}, "contact_angle_degrees": 0, "metal_surface_energy_J_per_m2": 2.5, "ceramic_surface_energy_mean_of_both_faces_J_per_m2": 3.41, "first_layer_above_highest_ceramic_atom_angstrom": 2.09, "first_layer_to_nearest_ceramic_atom": {"Pt–Ta": {"least_angstrom": 2.56, "mean_angstrom": 2.61, "film_atoms": 10, "film_atoms_near_the_least": 10, "near_means_within_angstrom": 0.35}, "Pt–C": {"least_angstrom": 3.44, "mean_angstrom": 3.54, "film_atoms": 10, "film_atoms_near_the_least": 10, "near_means_within_angstrom": 0.35}}, "in_the_top_angstrom_of_a_cell_of_the_bare_face": "1 Ta", "area_angstrom2": 75.0, "film_principal_strains": [0.006, -0.032], "angle_as_laid_between_film_shortest_in_plane_bond_and_face_shortest_repeat_degrees": 0.0, "k_mesh": [5, 2, 1], "crystals": ["Ta₂C is indexed in P-3m1, with a = 3.103 Å, c = 4.933 Å, as DFT relaxed it. It started from the Crystallography Open Database's entry 8101059, which PET-MAD relaxed first."], "structure_relaxed_by_PET_MAD": {"cell_angstrom": [[-4.654, 2.687, 0.0], [-4.654, -13.436, 0.0], [0.0, 0.0, 26.643]], "elements": ["Ta", "Ta", "Ta", "Ta", "Ta", "Ta", "Ta", "Ta", "Ta", "C", "C", "C", "C", "C", "C", "C", "C", "C", "Ta", "Ta", "Ta", "Ta", "Ta", "Ta", "Ta", "Ta", "Ta", "Ta", "Ta", "Ta", "Ta", "Ta", "Ta", "Ta", "Ta", "Ta", "C", "C", "C", "C", "C", "C", "C", "C", "C", "Ta", "Ta", "Ta", "Ta", "Ta", "Ta", "Ta", "Ta", "Ta", "Pt", "Pt", "Pt", "Pt", "Pt", "Pt", "Pt", "Pt", "Pt", "Pt", "Pt", "Pt", "Pt", "Pt", "Pt", "Pt", "Pt", "Pt", "Pt", "Pt", "Pt", "Pt", "Pt", "Pt", "Pt", "Pt", "Pt", "Pt", "Pt", "Pt", "Pt", "Pt", "Pt", "Pt", "Pt", "Pt", "Pt", "Pt", "Pt", "Pt"], "positions_angstrom": [[-7.756, -9.854, 5.5], [-6.204, -7.166, 5.5], [-4.653, -9.854, 5.5], [-4.653, -4.479, 5.5], [-3.101, -7.166, 5.5], [-3.101, -1.792, 5.5], [-6.204, -1.792, 5.5], [-1.55, 0.895, 5.5], [-4.653, 0.895, 5.5], [-6.205, -10.749, 6.71], [-4.654, -8.062, 6.71], [-7.756, -8.062, 6.71], [-3.102, -5.375, 6.71], [-6.205, -5.375, 6.71], [-1.551, -2.688, 6.71], [-4.654, -2.688, 6.71], [-4.654, 2.687, 6.71], [-3.102, -0.0, 6.71], [-4.654, -11.644, 7.956], [-3.103, -8.957, 7.956], [-6.206, -8.957, 7.956], [-6.206, -3.583, 7.956], [-4.654, -6.27, 7.956], [-4.654, -0.896, 7.956], [-3.103, -3.583, 7.956], [-3.103, 1.791, 7.956], [-1.551, -0.896, 7.956], [-7.757, -9.854, 10.407], [-6.211, -7.167, 10.408], [-4.654, -9.843, 10.408], [-4.665, -4.475, 10.398], [-3.099, -7.161, 10.406], [-3.114, -1.782, 10.393], [-1.548, -4.476, 10.398], [-1.558, 0.907, 10.398], [-4.652, 0.896, 10.399], [-6.217, -10.757, 11.648], [-4.659, -8.073, 11.662], [-7.747, -8.046, 11.66], [-3.1, -5.381, 11.662], [-6.202, -5.355, 11.646], [-1.544, -2.688, 11.658], [-4.659, -2.674, 11.634], [0.01, 0.007, 11.661], [-3.114, 0.002, 11.635], [-4.637, -11.635, 12.856], [-3.072, -8.936, 12.914], [-6.207, -8.987, 12.914], [-6.168, -3.569, 12.957], [-4.65, -6.283, 12.856], [-4.629, -0.908, 12.972], [-3.094, -3.588, 12.827], [-3.094, 1.757, 12.956], [-1.54, -0.896, 12.827], [-5.58, -5.205, 15.066], [-6.946, -7.617, 15.078], [-8.333, -10.025, 15.05], [-9.743, -12.452, 15.033], [-11.155, -14.896, 15.034], [-7.901, -3.896, 15.05], [-9.292, -6.307, 15.077], [-6.042, -11.386, 15.066], [-7.453, -13.792, 15.051], [-8.854, -16.216, 15.05], [-3.706, -4.681, 17.135], [-5.102, -7.105, 17.162], [-6.503, -9.529, 17.174], [-7.9, -11.941, 17.171], [-9.292, -14.347, 17.168], [-6.026, -3.319, 17.171], [-7.416, -5.735, 17.174], [-8.814, -8.16, 17.162], [-10.215, -10.582, 17.136], [-11.616, -13.005, 17.123], [-5.561, -5.215, 19.18], [-6.957, -7.633, 19.18], [-8.354, -10.052, 19.18], [-9.75, -12.47, 19.18], [-11.146, -14.888, 19.18], [-7.888, -3.871, 19.18], [-9.284, -6.29, 19.18], [-6.026, -11.395, 19.18], [-7.423, -13.814, 19.18], [-8.819, -16.232, 19.18], [-3.699, -4.677, 21.143], [-5.096, -7.096, 21.143], [-6.492, -9.514, 21.143], [-7.888, -11.933, 21.143], [-9.284, -14.351, 21.143], [-6.026, -3.334, 21.143], [-7.423, -5.752, 21.143], [-8.819, -8.171, 21.143], [-10.215, -10.589, 21.143], [-11.612, -13.007, 21.143]]}, "structure_relaxed_by_DFT": {"cell_angstrom": [[-4.654, 2.687, 0.0], [-4.654, -13.436, 0.0], [0.0, 0.0, 26.643]], "elements": ["Ta", "Ta", "Ta", "Ta", "Ta", "Ta", "Ta", "Ta", "Ta", "C", "C", "C", "C", "C", "C", "C", "C", "C", "Ta", "Ta", "Ta", "Ta", "Ta", "Ta", "Ta", "Ta", "Ta", "Ta", "Ta", "Ta", "Ta", "Ta", "Ta", "Ta", "Ta", "Ta", "C", "C", "C", "C", "C", "C", "C", "C", "C", "Ta", "Ta", "Ta", "Ta", "Ta", "Ta", "Ta", "Ta", "Ta", "Pt", "Pt", "Pt", "Pt", "Pt", "Pt", "Pt", "Pt", "Pt", "Pt", "Pt", "Pt", "Pt", "Pt", "Pt", "Pt", "Pt", "Pt", "Pt", "Pt", "Pt", "Pt", "Pt", "Pt", "Pt", "Pt", "Pt", "Pt", "Pt", "Pt", "Pt", "Pt", "Pt", "Pt", "Pt", "Pt", "Pt", "Pt", "Pt", "Pt"], "positions_angstrom": [[-7.756, -9.854, 5.5], [-6.204, -7.166, 5.5], [-4.653, -9.854, 5.5], [-4.653, -4.479, 5.5], [-3.101, -7.166, 5.5], [-3.101, -1.792, 5.5], [-6.204, -1.792, 5.5], [-1.55, 0.895, 5.5], [-4.653, 0.895, 5.5], [-6.205, -10.749, 6.71], [-4.654, -8.062, 6.71], [-7.756, -8.062, 6.71], [-3.102, -5.375, 6.71], [-6.205, -5.375, 6.71], [-1.551, -2.688, 6.71], [-4.654, -2.688, 6.71], [-4.654, 2.687, 6.71], [-3.102, -0.0, 6.71], [-4.654, -11.644, 7.956], [-3.103, -8.957, 7.956], [-6.206, -8.957, 7.956], [-6.206, -3.583, 7.956], [-4.654, -6.27, 7.956], [-4.654, -0.896, 7.956], [-3.103, -3.583, 7.956], [-3.103, 1.791, 7.956], [-1.551, -0.896, 7.956], [-7.756, -9.854, 10.432], [-6.208, -7.171, 10.431], [-4.649, -9.847, 10.431], [-4.664, -4.478, 10.417], [-3.101, -7.164, 10.431], [-3.116, -1.783, 10.41], [-1.556, -4.476, 10.426], [-1.555, 0.906, 10.418], [-4.658, 0.9, 10.426], [-6.217, -10.762, 11.652], [-4.662, -8.08, 11.673], [-7.745, -8.044, 11.673], [-3.107, -5.386, 11.671], [-6.2, -5.357, 11.651], [-1.55, -2.687, 11.664], [-4.659, -2.677, 11.63], [0.009, 0.011, 11.671], [-3.114, -0.0, 11.631], [-4.633, -11.626, 12.883], [-3.061, -8.924, 12.934], [-6.214, -9.008, 12.931], [-6.157, -3.563, 12.961], [-4.658, -6.295, 12.88], [-4.623, -0.915, 12.963], [-3.098, -3.591, 12.846], [-3.097, 1.739, 12.959], [-1.542, -0.893, 12.847], [-5.601, -5.204, 15.069], [-6.965, -7.622, 15.082], [-8.357, -10.031, 15.052], [-9.768, -12.453, 15.025], [-11.174, -14.888, 15.024], [-7.912, -3.887, 15.05], [-9.302, -6.298, 15.08], [-6.06, -11.374, 15.07], [-7.477, -13.778, 15.044], [-8.88, -16.21, 15.043], [-3.714, -4.681, 17.107], [-5.107, -7.112, 17.135], [-6.511, -9.537, 17.151], [-7.913, -11.945, 17.152], [-9.305, -14.344, 17.15], [-6.033, -3.313, 17.152], [-7.416, -5.731, 17.152], [-8.815, -8.159, 17.137], [-10.223, -10.581, 17.109], [-11.628, -13.002, 17.096], [-5.566, -5.215, 19.14], [-6.962, -7.633, 19.14], [-8.358, -10.052, 19.14], [-9.755, -12.47, 19.14], [-11.151, -14.888, 19.14], [-7.893, -3.871, 19.14], [-9.289, -6.29, 19.14], [-6.031, -11.395, 19.14], [-7.428, -13.814, 19.14], [-8.824, -16.232, 19.14], [-3.704, -4.677, 21.103], [-5.1, -7.096, 21.103], [-6.497, -9.514, 21.103], [-7.893, -11.933, 21.103], [-9.289, -14.351, 21.103], [-6.031, -3.334, 21.103], [-7.427, -5.752, 21.103], [-8.824, -8.171, 21.103], [-10.22, -10.589, 21.103], [-11.616, -13.007, 21.103]]}, "work_of_adhesion_is_capped": "The calculated work to part is larger than the metal's own work of cohesion, so the work of adhesion is the latter. The work to part is the interface's, and a margin of under about 0.1 J/m² doesn't settle which would break first.", "notes_on_the_results": {"warnings": ["By PET-MAD's energies of known phases, these two would react, by 0.45 eV an atom. This is their contact before any new phase has grown."]}, "run_times": ["search of a film's placings with PET-MAD (94 atoms): 64 s on 16 vCPUs (AMD EPYC).", "r²SCAN+rVV10 relaxation of a slab, 5 runs (40 to 94 atoms): 107 to 345 s each on 16 vCPUs (AMD EPYC, Intel Xeon)."]}